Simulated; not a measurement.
{"formula": "LaPd4Sb2", "space_group": "P4_2/mnm", "property": "relaxed structure and formation energy", "method": {"name": "r²SCAN", "program": "dft", "known_error": "On compounds other than oxides and halides in our tests, it missed measured formation enthalpies by 0.06 eV per atom and volumes by 1.6% on average. Its competing phases and elements may have used any of our builds. Put on one zero, their energies agreed within 0.13 meV per atom in nine of ten, but about one magnetic run in fifty ended in another state."}, "notes": ["A learned potential took the relaxation's first steps, and DFT finished it. No distortion of lower symmetry was looked for, except any that an order of spins or orbitals brings, so the crystal may be unstable against one.", "The values with spin–orbit coupling rest on a further run, with no atom moved. All the others leave it out.", "The hull is built from a list of measured and predicted phases of these elements, in the same method. Most of those were relaxed by a learned potential and then loosely by DFT, which in a few left the potential's cell as it was.", "In our tests the cohesive energies of 22 transition metals missed by 0.4 eV per atom on average, and a compound carries its elements' errors in proportion.", "The states at the Fermi level are averaged over about 0.1 eV.", "The formation energy is relative to double hcp La, fcc Pd (ferromagnetic in r²SCAN, unlike the real metal; the moments lower that metal by about 10 meV per Pd atom) and rhombohedral Sb.", "Our list of phases has no other structure of this formula, so none was compared."], "values": {"formation_energy_eV_per_atom": -0.778, "energy_above_hull_meV_per_atom": 24, "cohesive_energy_eV_per_atom": 4.41, "band_gap_eV": 0.0, "states_at_fermi_level_per_eV_per_atom": 0.51, "unenhanced_sommerfeld_coefficient_mJ_per_K2_per_mol_of_atoms": 1.2, "density_g_per_cm3": 9.59, "volume_Å3_per_atom": 19.98, "magnetic_order": "none", "formation_energy_with_spin_orbit_eV_per_atom": -0.773, "band_gap_with_spin_orbit_eV": 0.0, "states_at_fermi_level_with_spin_orbit_per_eV_per_atom": 0.51, "dimensions_of_bonding": 3, "is_polar": false, "nearest_neighbours_Å": {"Pd–Sb": 2.69, "La–Sb": 3.2}, "neighbours": {"La": "6 Sb (2 at 3.20 and 4 at 3.29 Å) and 12 Pd (4 at 3.47 and 8 at 3.65 Å)", "Pd": "3 Sb (2 at 2.69 and 1 at 2.74 Å), 6 Pd (1 at 2.82, 1 at 2.93 and 4 at 2.94 Å) and 3 La (1 at 3.47 and 2 at 3.65 Å) [1 more Sb at 3.59 Å]", "Sb": "6 Pd (4 at 2.69 and 2 at 2.74 Å) and 3 La (1 at 3.20 and 2 at 3.29 Å)"}, "lowest_mixture_of_other_formulas": [{"formula": "LaPd3Sb2", "space_group": "C2/m", "share_of_atoms": 0.555, "formation_energy_eV_per_atom": -0.881, "structure_is_from": "Alexandria"}, {"formula": "La2Pd9Sb3", "space_group": "Cmcm", "share_of_atoms": 0.353, "formation_energy_eV_per_atom": -0.771, "structure_is_by_analogy": true}, {"formula": "Pd8Sb3", "space_group": "R-3c", "share_of_atoms": 0.092, "formation_energy_eV_per_atom": -0.45, "structure_is_from": "the Materials Project"}], "energy_above_that_mixture_meV_per_atom": 24}, "structure": {"cell": {"a": 8.042, "c": 4.325}, "sites": [["La", "2a", 0, 0, 0], ["Pd", "8i", 0.1476, 0.5948, 0], ["Sb", "4f", 0.2817, 0.2817, 0]], "relaxed_in": "r²SCAN", "before_relaxation": {"source": "a calculated one from the Alexandria database", "space_group": "P4_2/mnm", "cell": {"a": 8.076, "c": 4.354}, "sites": [["La", "2a", 0, 0, 0], ["Pd", "8i", 0.148, 0.5953, 0], ["Sb", "4f", 0.2823, 0.2823, 0]]}}, "notes_on_the_results": {"notes": ["No lower state came from starting with parallel spins."]}, "run_times": {"relaxation_and_ground_state": ["The learned potential PET-MAD, first guess at the structure, which DFT may not use (14 atoms): 20 s on 4 vCPUs (AMD EPYC).", "r²SCAN single point, 4 runs (14 atoms): from 22 s (108 k-points, spin-polarised, light settings) to 37 s (32 k-points, spin-polarised) on 4 vCPUs, summing to 2.0 min.", "r²SCAN single point (14 atoms, 108 k-points, spin-polarised, light settings): 3 s on one H100 GPU.", "r²SCAN relaxation, 2 runs (14 atoms): 39 s (288 k-points, 3 steps) and 46 s (160 k-points, 6 steps) on 4 vCPUs (Intel Xeon 6975P-C).", "r²SCAN single point with band energies (14 atoms, 160 k-points, bands at 103 k-points): 28 s on 4 vCPUs (Intel Xeon 6975P-C).", "r²SCAN single point with density of states (14 atoms, 64 k-points, 512-point k-mesh for the density of states): 28 s on 4 vCPUs (Intel Xeon 6975P-C).", "r²SCAN+SOC single point with density of states (14 atoms, 64 k-points, 512-point k-mesh for the density of states): 28 s on 16 vCPUs (Intel Xeon).", "Together these used 26 vCPU-minutes and 3 s of an H100."]}}